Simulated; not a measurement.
{"subject": "Diffusion of one Ta adatom at a close-packed step of Pt(100)", "series": ["Adatoms at a close-packed step of Pt(100), in which the adatom changes", "Ta adatoms at a close-packed step of metals' fcc (100) faces, in which the substrate's metal changes"], "substrate": "The cell has Pt₈₀ and one adatom, in 11.10 × 12.72 Å at 84°, and is 23.7 Å high. It was cut from the fcc crystal (a = 3.926 Å in r²SCAN+rVV10), with close-packed rows along x, and its lowest 40 atoms are held. The slab is the vicinal (9 1 1) face, whose straight steps have no kinks and lie only four or five rows apart. The clean slab was relaxed in each semilocal method, also from one random shake, which found nothing lower by over 0.02 eV. No other reconstruction was tried, whatever the real face does.", "method": {"r²SCAN+rVV10": "Plane-wave PAW in the DFT code, with a cutoff of 570 eV (the middle of a smooth one), 3 × 3 k-points centred on Γ, Gaussian smearing of 0.15 eV extrapolated to zero, and a dipole correction. Spin is collinear, with a free moment. Each site and saddle is converged to 0.03 eV/Å on DFT's own forces, and each saddle's DFT curvature along its path is negative or nearly zero, unless a doubt says otherwise. Forces had an SCF tolerance of 1e-6 eV an atom, which is looser than the default. Each energy had the default, and the program's search for lower electronic states.", "PBEsol": "Converged in the same way at its own lattice constant (-0.2%), with a cutoff of 420 eV. Its points began at r²SCAN+rVV10's, and it had no search of its own for other sites or paths.", "RPBE": "Converged in the same way at its own lattice constant (+1.7%), with a cutoff of 420 eV. Its points began at r²SCAN+rVV10's, and it had no search of its own for other sites or paths.", "search": "The learned potential PET-MAD-S v1.6.0, corrected to this case's 37 r²SCAN+rVV10 points, proposed the structures. From 20 unlike places it found 4 sites and traced 6 paths between sites, and 1 exchange with one surface atom, of which DFT followed the lowest if it came within about 0.6 eV of the hops. Every energy here is DFT's, but which sites a saddle joins, and the stability of each point in other directions, rest on that corrected potential.", "left_out": "The energies have no zero-point or thermal part, and no spin–orbit coupling. The cell is neutral, and the surface has no defects but those named."}, "known_errors": ["Against 5 measured barriers along steps, r²SCAN+rVV10's median error is 35% (0.27 eV), and against 10 measured Ehrlich–Schwoebel barriers it is 0.15 eV (120% of their mean size), with 0.68 eV the worst. PBEsol's are 39% and 136%, and RPBE's 30% and 98%. Always guessing the median measured value would err by 18% and 0.05 eV (44%), so both miss our marks. It was noticed afterwards that one measured descent probably counts from a trap at the step's brink. Counted so, r²SCAN+rVV10's median error falls to 0.10 eV (85%), which still misses. Real steps have kinks, at which descent can be easier. On flat faces, mostly of metals, r²SCAN+rVV10's barriers have a median error of 26% against 87 measurements, which misses our mark of 20%.", "Against 26 measured adsorption energies of metal atoms, nearly all on metals, r²SCAN+rVV10's median error is 26% (0.53 eV; always guessing the measured median gives 15%), and it binds too strongly in 21. That misses our mark of 10%.", "A harder search from other starts, begun on another potential, was made for 7 random cases of this sort (1 slower one had not ended, and may do worse). It changed none of 27 barriers by over 0.03 eV, and 1 more had a value in only one of the searches. Rearranged structures are only met by chance, and it met one over 0.1 eV below the usual search's lowest in none of those cases.", "In 4 random cases at steps, one more layer with a finer k-mesh and more vacuum changed barriers by a mean of 0.02 eV (4% of their mean size) and at most 0.05 eV, and adsorption energies by a mean of 0.01 eV (1% or less of their mean size) and at most 0.01 eV. It changed one case's Ehrlich–Schwoebel barriers by more, from +0.09 to -0.06 eV by a hop, and from -0.07 to -0.16 by exchange. Wider terraces weren't tried. "], "meanings": "An adsorption energy is from the clean slab and the free atom, and is negative where the atom binds. The terrace's hop runs along the step, between the first and second rows behind the edge's own. A barrier for descending counts from the lowest site at the brink, or from the terrace's if the brink has none. An Ehrlich–Schwoebel barrier is the descent's saddle less that of the terrace's hop. In an exchange the adatom takes the place of an atom of the edge, and pushes it out to the step's foot. Exchange on the terrace and along the foot isn't covered, though on some (100) faces it is the terrace's easier move.", "doubts": ["Some of these results are doubtful; see the notes after them."], "energies_eV": {"barrier for hopping on the terrace": {"r²SCAN+rVV10": 2.157, "PBEsol": 2.054, "RPBE": 1.965}, "barrier for hopping along the step's foot": {"r²SCAN+rVV10": 1.1, "PBEsol": 1.1, "RPBE": 1.005}, "barrier for descending by a hop": {"r²SCAN+rVV10": 2.348, "PBEsol": 2.377, "RPBE": 2.17}, "Ehrlich–Schwoebel barrier, by a hop": {"RPBE": 0.479}, "barrier for descending by exchange": {"r²SCAN+rVV10": 0.177, "PBEsol": 0.205, "RPBE": 0.134}, "Ehrlich–Schwoebel barrier, by exchange": {"RPBE": -1.557}, "adsorption energy at the step's foot": {"r²SCAN+rVV10": -10.097, "PBEsol": -10.508, "RPBE": -8.963}, "adsorption energy in the rearranged structure": {"r²SCAN+rVV10": -10.99}}, "agreement_between_methods": ["The barrier for hopping along the step's foot spans 0.095 eV among these 3 methods, or 9% of their mean size.", "The adsorption energy at the step's foot spans 1.545 eV among these 3 methods, or 16% of their mean size.", "Of descent by a hop and descent by exchange, descent by exchange is lower in r²SCAN+rVV10, PBEsol and RPBE.", "They agree on the sign of each energy that more than one of them gives."], "rates_per_second": {"about": "At 25, 100, 250 and 400 °C, for crossing one copy of that saddle from the site that its barrier counts from, by transition-state theory with no tunnelling or recrossing. Every method takes r²SCAN+rVV10's prefactors, which treat the adatom alone, on a held slab, as a quantum harmonic oscillator. The prefactors haven't been checked against measurements, and an error of 0.1 eV in a barrier changes a rate 49-fold at 25 °C and 5.6-fold at 400 °C.", "hopping on the terrace": {"prefactor": "2.7e12, 2.7e12, 2.7e12, 2.7e12 (from vibrations of 3.9, 3.9 and 5.0 THz at the site, and 4.9 and 5.6 THz across the saddle)", "r²SCAN+rVV10": "9.5e-25, 2.0e-17, 4.6e-9, 1.9e-4", "PBEsol": "5.2e-23, 5.0e-16, 4.5e-8, 1.1e-3", "RPBE": "1.7e-21, 7.9e-15, 3.2e-7, 5.3e-3", "fastest_over_slowest": "1.8e3, 3.9e2, 71, 27"}, "hopping along the step's foot": {"prefactor": "3.7e12, 3.6e12, 3.6e12, 3.6e12 (from vibrations of 3.8, 3.8 and 4.9 THz at the site, and 3.7 and 5.4 THz across the saddle)", "r²SCAN+rVV10": "9.3e-7, 5.1e-3, 9.2e1, 2.1e4", "PBEsol": "9.3e-7, 5.1e-3, 9.2e1, 2.1e4", "RPBE": "3.8e-5, 9.7e-2, 7.6e2, 1.1e5", "fastest_over_slowest": "40, 19, 8.2, 5.1"}, "descending by a hop": {"prefactor": "3.0e12, 3.0e12, 3.0e12, 3.0e12 (from vibrations of 3.7, 3.8 and 5.1 THz at the site, and 4.5 and 5.3 THz across the saddle)", "r²SCAN+rVV10": "6.2e-28, 5.9e-20, 7.2e-11, 7.9e-6", "PBEsol": "2.0e-28, 2.4e-20, 3.8e-11, 4.8e-6", "RPBE": "6.3e-25, 1.5e-17, 3.8e-9, 1.7e-4", "fastest_over_slowest": "3.2e3, 6.2e2, 99, 35"}, "descending by exchange": {"prefactor": "2.7e12, 2.7e12, 2.7e12, 2.7e12 (assumed to be that for hopping on the terrace, so these rates may be tenfold off or more)", "note": "The barrier is under 3 kT from 250 °C in RPBE. The motion is then no longer by separate hops, and the rate is only a scale.", "r²SCAN+rVV10": "2.8e9, 1.1e10, 5.4e10, 1.3e11", "PBEsol": "9.4e8, 4.7e9, 2.9e10, 8.0e10", "RPBE": "1.5e10, 4.2e10, 1.4e11, 2.7e11", "fastest_over_slowest": "16, 9.1, 4.8, 3.4"}}, "sites_and_saddles_in_r²SCAN+rVV10": {"terrace site": {"nearest_neighbours_A": "2 Pt at 2.44, 2 Pt at 2.45", "distance_beyond_the_edge's_row_A": -4.1, "height_over_the_edge's_row_A": 1.64, "most_displaced_atom_of_the_slab": "Pt, by 0.23 Å", "adatom's_Bader_charge_e": 1.54, "adatom's_Hirshfeld_moment_muB": -0.01, "cell's_moment_muB": 5.59, "change_in_the_work_function_eV": -0.81, "atoms_around_the_adatom_A": "Ta 0.00 0.00 0.00; Pt 1.46 -1.24 -1.51; Pt -1.46 -1.24 -1.51; Pt 1.44 1.62 -1.14; Pt -1.44 1.62 -1.14; Pt 0.00 0.48 -3.35"}, "saddle on the terrace": {"energy_over_the_terrace_site_eV": 2.157, "nearest_neighbours_A": "2 Pt at 2.29", "distance_beyond_the_edge's_row_A": -4.08, "height_over_the_edge's_row_A": 1.73, "most_displaced_atom_of_the_slab": "Pt, by 0.31 Å", "adatom's_Bader_charge_e": 1.36, "adatom's_Hirshfeld_moment_muB": -0.01, "cell's_moment_muB": 4.42, "change_in_the_work_function_eV": -0.79, "adatom's_rough_share_of_the_motion_along_the_path": 0.88, "atoms_around_the_adatom_A": "Ta 0.00 0.00 0.00; Pt 0.02 -1.39 -1.82; Pt -0.02 1.88 -1.30; Pt -2.71 -1.12 -1.66; Pt 2.72 1.56 -1.31; Pt 2.75 -1.15 -1.70; Pt -2.76 1.61 -1.34; Pt -1.35 0.50 -3.43; Pt 1.36 0.49 -3.43"}, "site at the brink": {"energy_over_the_terrace_site_eV": 0.353, "nearest_neighbours_A": "1 Pt at 2.43, 1 Pt at 2.44, 2 Pt at 2.46", "distance_beyond_the_edge's_row_A": -1.37, "height_over_the_edge's_row_A": 1.61, "most_displaced_atom_of_the_slab": "Pt, by 0.29 Å", "adatom's_Bader_charge_e": 1.5, "adatom's_Hirshfeld_moment_muB": 0.0, "change_in_the_work_function_eV": -0.85, "atoms_around_the_adatom_A": "Ta 0.00 0.00 0.00; Pt -1.47 -1.24 -1.50; Pt 1.47 -1.24 -1.50; Pt 1.43 1.57 -1.25; Pt -1.43 1.57 -1.25; Pt 0.00 0.58 -3.40"}, "saddle of the descent by a hop": {"energy_over_the_terrace_site_eV": 2.701, "nearest_neighbours_A": "2 Pt at 2.31", "distance_beyond_the_edge's_row_A": 0.59, "height_over_the_edge's_row_A": 1.73, "most_displaced_atom_of_the_slab": "Pt, by 0.26 Å", "adatom's_Bader_charge_e": 1.17, "adatom's_Hirshfeld_moment_muB": 0.86, "cell's_moment_muB": 0.57, "change_in_the_work_function_eV": -1.02, "adatom's_rough_share_of_the_motion_along_the_path": 0.9, "atoms_around_the_adatom_A": "Ta 0.00 0.00 0.00; Pt 1.59 -0.32 -1.64; Pt -1.59 -0.32 -1.64; Pt 0.00 1.51 -3.08; Pt -1.39 -3.00 -2.13; Pt 1.39 -3.00 -2.13; Pt 0.00 -1.25 -3.74"}, "saddle of the descent by exchange": {"energy_over_the_terrace_site_eV": 0.53, "nearest_neighbours_A": "1 Pt at 2.41, 2 Pt at 2.43, 1 Pt at 2.45", "distance_beyond_the_edge's_row_A": -1.37, "height_over_the_edge's_row_A": 1.28, "most_displaced_atom_of_the_slab": "Pt, by 0.42 Å", "adatom's_Bader_charge_e": 1.55, "adatom's_Hirshfeld_moment_muB": 0.0, "change_in_the_work_function_eV": -0.61, "adatom's_rough_share_of_the_motion_along_the_path": 0.34, "atoms_around_the_adatom_A": "Ta 0.00 0.00 0.00; Pt -1.54 -1.43 -1.19; Pt -1.47 1.73 -0.86; Pt 1.61 -1.38 -1.19; Pt 1.58 1.66 -0.89; Pt 0.04 0.47 -2.87; Pt 0.05 -2.23 -3.40; Pt -2.68 0.51 -3.03; Pt 0.06 3.35 -2.47; Pt 2.80 0.51 -3.05"}, "site at the step's foot": {"nearest_neighbours_A": "2 Pt at 2.48, 2 Pt at 2.50, 1 Pt at 2.65", "distance_beyond_the_edge's_row_A": 2.83, "height_over_the_edge's_row_A": -0.13, "most_displaced_atom_of_the_slab": "Pt, by 0.27 Å", "adatom's_Bader_charge_e": 1.66, "adatom's_Hirshfeld_moment_muB": 0.0, "change_in_the_work_function_eV": -0.44, "atoms_around_the_adatom_A": "Ta 0.00 0.00 0.00; Pt -1.49 -0.97 -1.72; Pt 1.49 -0.97 -1.72; Pt -1.43 1.71 -1.11; Pt 1.43 1.72 -1.12; Pt 0.00 -2.64 -0.19; Pt 0.00 0.55 -3.50; Pt -2.81 -2.85 -0.27; Pt 2.81 -2.85 -0.27"}, "saddle along the step's foot": {"energy_over_the_terrace_site_eV": 0.588, "nearest_neighbours_A": "1 Pt at 2.37, 1 Pt at 2.48, 1 Pt at 2.50, 1 Pt at 2.56", "distance_beyond_the_edge's_row_A": 2.18, "height_over_the_edge's_row_A": 0.28, "most_displaced_atom_of_the_slab": "Pt, by 0.43 Å", "adatom's_Bader_charge_e": 1.61, "adatom's_Hirshfeld_moment_muB": 0.0, "change_in_the_work_function_eV": -0.44, "adatom's_rough_share_of_the_motion_along_the_path": 0.54, "atoms_around_the_adatom_A": "Ta 0.00 0.00 0.00; Pt -0.05 -0.33 -2.35; Pt 1.41 -2.00 -0.43; Pt -1.47 -1.97 -0.44; Pt -0.05 2.21 -1.30; Pt 2.75 -0.20 -1.91; Pt -2.86 -0.22 -1.95; Pt 2.68 2.43 -1.65; Pt -2.79 2.42 -1.66; Pt -0.05 -3.11 -2.60"}, "rearranged structure": {"energy_over_the_terrace_site_eV": -1.405, "nearest_neighbours_A": "1 Pt at 2.49, 1 Pt at 2.56, 1 Pt at 2.63, 2 Pt at 2.69, 1 Pt at 2.73, 1 Pt at 2.76, 1 Pt at 2.83, 1 Pt at 2.91", "distance_beyond_the_edge's_row_A": 4.27, "height_over_the_edge's_row_A": -1.73, "most_displaced_atom_of_the_slab": "Pt, by 2.48 Å, with its neighbours 1 Ta at 2.49, 2 Pt at 2.64 Å", "adatom's_Bader_charge_e": 1.89, "adatom's_Hirshfeld_moment_muB": 0.0, "change_in_the_work_function_eV": -0.24, "atoms_around_the_adatom_A": "Ta 0.00 0.00 0.00; Pt -1.30 1.05 1.84; Pt -0.01 -2.55 -0.18; Pt 2.63 0.04 0.06; Pt -1.37 1.56 -1.70; Pt 1.33 1.57 -1.73; Pt -1.38 -1.12 -2.07; Pt 1.36 -1.14 -2.12; Pt 0.07 2.80 0.41; Pt -2.91 -0.01 0.03; Pt 2.76 -2.61 -0.25; Pt -2.80 -2.64 -0.27; Pt 2.80 2.72 0.36; Pt -0.01 0.53 -3.91; Pt -2.84 2.74 0.38"}}, "clean_surface": {"work_function_eV": {"r²SCAN+rVV10": 5.72, "PBEsol": 5.71, "RPBE": 5.43}}, "free_atom": {"moment_muB": {"r²SCAN+rVV10": 3.0, "PBEsol": 3.0, "RPBE": 3.0}}, "notes_on_the_results": {"doubts": ["The search met a structure in which the atom has gone beneath the surface, or displaced or reacted with its atoms, and which is 0.89 eV lower in r²SCAN+rVV10. So any barriers are those of a metastable adatom, and the barrier to that structure, which wasn't calculated, may be lower.", "For the clean slab, the program warned in r²SCAN+rVV10 that it couldn't rule out a lower magnetic state.", "For the saddle on the terrace, site at the brink, saddle of the descent by exchange and rearranged structure, the program warned in r²SCAN+rVV10 that it couldn't confirm the electronic state as the lowest."]}, "run_times": ["r²SCAN+rVV10 relaxation of a bulk metal in the DFT code (1 atoms): 10 s on 8 vCPUs (AMD EPYC).", "r²SCAN+rVV10 relaxation of a clean slab (80 atoms): 2,589 s on 16 vCPUs (AMD EPYC).", "search for sites and paths on the learned potential PET-MAD-S v1.6.0 (81 atoms): 394 s on 8 vCPUs (AMD EPYC).", "r²SCAN+rVV10 single points that steer the search in the DFT code, 6 runs (81 atoms): 22 to 30 s each on one H100.", "search for sites and paths on the learned potential PET-MAD-S v1.6.0, corrected to the DFT points so far, 4 runs (81 atoms): 134 to 455 s each on 8 vCPUs (AMD EPYC, Intel Xeon).", "r²SCAN+rVV10 points that settle a minimum, and its search for lower states, in the DFT code, 4 runs (81 atoms): 73 to 122 s each on one H100.", "r²SCAN+rVV10 points that settle a saddle, and its search for lower states, in the DFT code, 5 runs (81 atoms): 73 to 149 s each on one H100.", "r²SCAN+rVV10 single point of a clean slab, with the search for lower states, in the DFT code (80 atoms): 2,770 s on 16 vCPUs (Intel Xeon 6975P-C).", "r²SCAN+rVV10 states of a free atom in the DFT code (1 atoms): 64 s on 8 vCPUs (AMD EPYC).", "r²SCAN+rVV10 single points for the adatom's vibrations in the DFT code, 6 runs (81 atoms): 31 to 66 s each on one H100.", "PBEsol relaxation of a bulk metal in the DFT code (1 atoms): 7 s on 8 vCPUs (AMD EPYC).", "PBEsol relaxation of a clean slab, 2 runs (80 atoms): 91 to 442 s each on 16 vCPUs (AMD EPYC, Intel Xeon).", "PBEsol single point of a clean slab, with the search for lower states, in the DFT code (80 atoms): 520 s on 16 vCPUs (Intel Xeon).", "PBEsol states of a free atom in the DFT code (1 atoms): 16 s on 8 vCPUs (AMD EPYC).", "PBEsol points that settle a minimum, and its search for lower states, in the DFT code, 3 runs (81 atoms): 33 to 37 s each on one H100.", "PBEsol points that settle a saddle, and its search for lower states, in the DFT code, 4 runs (81 atoms): 44 to 80 s each on one H100.", "RPBE relaxation of a bulk metal in the DFT code (1 atoms): 8 s on 8 vCPUs (AMD EPYC).", "RPBE relaxation of a clean slab, 2 runs (80 atoms): 91 to 524 s each on 16 vCPUs (Intel Xeon, Intel Xeon 6975P-C).", "RPBE single point of a clean slab, with the search for lower states, in the DFT code (80 atoms): 491 s on 16 vCPUs (Intel Xeon).", "RPBE states of a free atom in the DFT code (1 atoms): 17 s on 8 vCPUs (AMD EPYC).", "RPBE points that settle a minimum, and its search for lower states, in the DFT code, 3 runs (81 atoms): 37 to 40 s each on one H100.", "RPBE points that settle a saddle, and its search for lower states, in the DFT code, 4 runs (81 atoms): 38 to 63 s each on one H100."]}